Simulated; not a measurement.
{"formula": "Sr2Ca3Bi2Cu4O12", "space_group": "I4/mmm", "property": "lattice thermal conductivity", "of": {"temperature_K": 300}, "method": {"name": "harmonic phonons by finite displacements in r²SCAN+rVV10", "program": "Our DFT code for the forces and phonopy 4.13 for the interpolation, with our own scripts for the force constants and sums", "known_error": "In our tests of r²SCAN, 11 of 136 crystals with a measured structure had an imaginary mode, and in 7 crystals whose lowest mode was at 20i to 73i cm⁻¹, VASP's lay within 9 cm⁻¹ of it."}, "notes": ["Its magnetic state has less symmetry than its space group, as has any distortion that comes with it, which can split modes, and where it makes two kinds of one named point, the softer is listed.", "The electrons are smeared by 0.15 eV, which weakens any anomaly that comes from the Fermi surface.", "The k-points can move a metal's low modes far: in our tests a denser mesh raised one by half in one metal, and made a large imaginary one real in another.", "The spectrum is that of this magnetic state, and weak moments that the real metal lacks could hide an instability.", "Wavevectors q are in the reciprocal axes of the conventional cell.", "The vibrations are calculated without spin–orbit coupling, which can shift them with such heavy atoms.", "The remaining notes are on the crystal's structure and ground state.", "r²SCAN binds monovalent Cu in oxides too weakly against divalent Cu and the metal, by about 0.1 eV for each Cu atom in our test against measurement. So it makes Cu₂O unstable against CuO and Cu, though the real one is stable.", "Without a U, r²SCAN+rVV10 can turn an insulating oxide or halide with moments into a metal.", "r²SCAN+rVV10 can give a metal moments that are too large, or that the real one lacks, and can choose the wrong order."], "caution": "Some of these results are doubtful; see the notes after them.", "values": {"conductivity_W_per_m_K": null}, "structure": {"cell": {"a": 3.756, "c": 43.32}, "sites": [["Sr", "4e", 0, 0, 0.1505], ["Ca", "2a", 0, 0, 0], ["Ca", "4e", 0, 0, 0.0735], ["Bi", "4e", 0, 0, 0.2853], ["Cu", "4e", 0, 0, 0.3915], ["Cu", "4e", 0, 0, 0.4633], ["O", "4e", 0, 0, 0.2131], ["O", "4e", 0, 0, 0.3322], ["O", "8g", 0, 0.5, 0.0364], ["O", "8g", 0, 0.5, 0.1091]], "relaxed_in": "r²SCAN+rVV10", "starting_structure": "a calculated one from the Materials Project"}, "ground_state": {"method": "r²SCAN+rVV10", "program": "our DFT code", "energy_above_hull_meV_per_atom": 64, "magnetic_order": "antiferromagnetic"}, "notes_on_the_results": {"notes": ["No conductivity was calculated, since the Boltzmann equation needs every phonon to be real.", "The imaginary modes weren't calculated again with more k-points, although too few can make one where the bands are steep.", "There are imaginary modes at 5 of the 5 wavevectors that were calculated. The lowest calculated mode is 267i cm⁻¹ at q = (1/2, 1/2, 0). It has 89% of its kinetic energy on O and 11% on Bi, and moves the atoms mostly perpendicular to c. O moves furthest. So in r²SCAN the crystal would distort at 0 K, but that functional can invent such a mode in a magnetic metal. In our test it gave a stable ferromagnet (hcp Co) a mode of about 250i cm⁻¹ in two codes, where PBEsol has a real one at 266 cm⁻¹."]}, "run_times": {"this_property": ["Our DFT code, r²SCAN+rVV10 single point, 97 runs (spin-polarised): from 69 s (46 atoms, 100 k-points) to 14 min (92 atoms, 50 k-points) on 16 vCPUs, summing to 7.8 h.", "phonopy, phonon spectrum and thermal properties from given force constants (23 atoms): 3 s on 4 vCPUs (Intel Xeon).", "phonopy, phonon density of states from given force constants (23 atoms): 2 s on 4 vCPUs (Intel Xeon).", "Together these used 125 vCPU-hours."]}}